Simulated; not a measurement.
{"formula": "FeO(OH)", "space_group": "Cmc2_1", "property": "lattice thermal conductivity", "of": {"temperature_K": 600}, "method": {"name": "the phonons' Boltzmann equation with three-phonon, four-phonon and isotope scattering but none by spins, and wave-like tunnelling between branches, on forces from r²SCAN+U+rVV10", "program": "The DFT code, phono3py 4.13 and FourPhonon 1.3, with our own scripts for the force constants", "known_error": "In our test of r²SCAN+rVV10 near 300 K on 14 crystals of layers or chains, and none of molecules, it was typically a factor of 1.4 from the measured value, and mostly too high. None of those was a metal or a magnet, or held hydrogen."}, "notes": ["The conductivity is a mean over directions, for the perfect lattice as it is at 0 K, whether or not that survives to this temperature.", "The force constants were fitted to the forces in 86 randomly displaced supercells, with Born charges found by perturbation theory with PBEsol+U, on the crystal as relaxed in that, with a U of 3.5 eV on Fe.", "Across weak bonds the value is the least sure: in three layered crystals, other random supercells moved it by 11 to 24%, and the ratio of the best direction to the worst by up to 37%.", "The strongest bonds set the cubic forces' share, which says little of a loosely held atom.", "The carriers' medians are weighted by the heat that each mode carries, and that of the free path needn't be the product of the other two. These medians follow whichever modes still carry the heat, so more scattering can raise them.", "The carriers' speed along a direction is only its part that way, and the figures that name no direction are of the mean.", "Branches are counted from the lowest at each wavevector.", "The phonons' mesh has 1,170 wavevectors, and a listed mode's share of the heat is that of all its equivalent wavevectors together. The modes nearest Γ also stand for the longer waves that the mesh misses, so their shares, and those of the lowest frequencies, depend on the mesh.", "Tunnelling between branches is in the conductivity, and is left out of the shares of the heat and of the medians.", "Hydrogen's zero-point motion is large, and its effect on the force constants is left out. In our test, r²SCAN gave LiH 1.5 times its measured conductivity, and NaH 3 times a pressed pellet's.", "An element's sites are numbered in the order in which the structure lists them.", "The heat capacity and the diffusivity too are the vibrations' alone.", "Wavevectors q are in the reciprocal axes of the conventional cell. After ≡ comes the shortest equivalent one.", "The remaining notes are on the crystal's structure and ground state.", "A real form can lie above another if it is made at high pressure or temperature. DFT can also misrank two forms, as r²SCAN puts rutile above anatase, and hcp Co above bcc.", "In our tests on oxides, the gap in r²SCAN with a U missed measured ones by 0.5 eV on average, and was about as often too wide as too narrow.", "r²SCAN+U+rVV10 can choose the wrong magnetic order, or give one to a crystal that really has none."], "caution": "Some of these results are doubtful; see the notes after them.", "structure": {"cell": {"a": 3.063, "b": 12.39, "c": 3.882}, "sites": [["Fe", "4a", 0, 0.1765, 0], ["O", "4a", 0, 0.2093, 0.4994], ["O", "4a", 0, 0.429, 0.5034], ["H", "4a", 0, 0.4821, 0.3098]], "relaxed_in": "r²SCAN+U+rVV10 (U = 2.5 eV on Fe)", "starting_structure": "a measured one from the Crystallography Open Database"}, "values": {"conductivity_W_per_m_K": 8.3, "conductivity_by_axis_W_per_m_K": {"a": 11, "b": 3.1, "c": 11}, "isotopically_pure_conductivity_W_per_m_K": 8.3, "conductivity_in_100_nm_grains_W_per_m_K": 6.0, "conductivity_by_axis_within_one_100_nm_grain_W_per_m_K": {"a": 7.8, "b": 2.1, "c": 8.0}, "frequency_below_which_heat_is_carried_in_100_nm_grains_cm-1": {"50%": 111, "90%": 350}, "percent_of_heat_by_the_lowest_three_branches_in_100_nm_grains": 74, "lattice_thermal_diffusivity_mm2_per_s": 2.3, "isochoric_heat_capacity_MJ_per_m3_K": 3.63, "heat_carriers": {"median_free_path_nm": 26, "median_speed_km_per_s": 3.7, "median_lifetime_ps": 5.7, "percent_of_heat_capacity_that_carries_half_the_heat": 0.85}, "heat_carriers_along_the_best_direction": {"median_speed_km_per_s": 3.6, "median_lifetime_ps": 5.3, "percent_of_heat_capacity_that_carries_half_the_heat": 0.46}, "heat_carriers_along_the_worst_direction": {"median_speed_km_per_s": 2.3, "median_lifetime_ps": 11, "percent_of_heat_capacity_that_carries_half_the_heat": 0.14}, "frequency_below_which_heat_is_carried_cm-1": {"50%": 80, "90%": 270}, "percent_of_heat_by_frequency_cm-1": {"0 to 50": 23, "50 to 100": 35, "100 to 150": 18, "150 to 200": 8, "200 to 250": 4, "250 to 300": 3, "300 to 350": 1, "350 to 400": 1, "400 to 450": 2, "over 450": 4}, "percent_of_heat_by_branch": {"1": 33, "2": 24, "3": 25, "4": 3, "5": 3, "6": 2, "7 to 24": 10}, "modes_that_carry_the_most_heat": [{"branch": 1, "at": "q = (0, 0, 1/13)", "equivalent_wavevectors": 2, "frequency_cm-1": 28, "speed_km_per_s": 4.1, "lifetime_ps": 120, "percent_of_heat": 3.7}, {"branch": 2, "at": "q = (1/15, 0, 0)", "equivalent_wavevectors": 2, "frequency_cm-1": 30, "speed_km_per_s": 4.1, "lifetime_ps": 94, "percent_of_heat": 3.4}, {"branch": 1, "at": "q = (0, 1/3, 1/13)", "equivalent_wavevectors": 4, "frequency_cm-1": 33, "speed_km_per_s": 3.5, "lifetime_ps": 62, "percent_of_heat": 3.2}, {"branch": 3, "at": "q = (1/15, 0, 0)", "equivalent_wavevectors": 2, "frequency_cm-1": 55, "speed_km_per_s": 7.5, "lifetime_ps": 22, "percent_of_heat": 2.7}, {"branch": 3, "at": "q = (1/15, 0, 1/13)", "equivalent_wavevectors": 4, "frequency_cm-1": 74, "speed_km_per_s": 7.4, "lifetime_ps": 13, "percent_of_heat": 2.5}, {"branch": 3, "at": "q = (1/15, 1/3, 0)", "equivalent_wavevectors": 4, "frequency_cm-1": 62, "speed_km_per_s": 6.2, "lifetime_ps": 14, "percent_of_heat": 2.3}, {"branch": 3, "at": "q = (1/15, 1/3, 1/13)", "equivalent_wavevectors": 8, "frequency_cm-1": 84, "speed_km_per_s": 6.3, "lifetime_ps": 6.5, "percent_of_heat": 1.9}, {"branch": 1, "at": "q = (1/15, 0, 1/13)", "equivalent_wavevectors": 4, "frequency_cm-1": 32, "speed_km_per_s": 3.8, "lifetime_ps": 32, "percent_of_heat": 1.7}], "heat_capacity_weighted_anharmonic_linewidth_percent_of_frequency": 5.6, "that_linewidth_without_four_phonon_scattering_percent": 3.4, "cubic_forces_at_classical_thermal_displacements_percent_of_harmonic": 27, "four_phonon_percent_of_heat_carrying_phonons_scattering": 13, "tunnelling_percent_of_conductivity": 6}, "ground_state": {"method": "r²SCAN+U+rVV10", "program": "dft", "energy_above_hull_meV_per_atom": 31, "magnetic_order": "antiferromagnetic"}, "notes_on_the_results": {"notes": ["The forces are those of the antiferromagnetic state that was calculated, at 0 K. Its spins then have less symmetry than the crystal, so the fit averages the force constants over their domains, and misses the harmonic forces by 1.3%. Heat that the spins carry is left out, and so is their scattering of phonons. That scattering would lower the lattice's part, above all where the spins are disordered. In our test at 300 K, MnF₂, MnO and MnTe, and NiO and Fe₂O₃ with a U, came out at 0.7 to 1.4 times their measured conductivities, but Cr₂O₃ at 3.4 times.", "The conductivity would be 21% higher without four-phonon scattering, and 2% lower in the relaxation-time approximation.", "Our own correction for the longest sound waves, which phono3py's mesh samples poorly, gives 12% of the conductivity.", "The grains' walls are taken to scatter every phonon. The conductivity in grains includes 0.48 W/(m K) of tunnelling, which was calculated again with the walls' scattering added to the modes' widths. The values by axis within one grain include tunnelling.", "Tunnelling isn't calculated again for the mean values without four-phonon scattering and with one isotope of each element, but is held at 0.48 W/(m K).", "By the fitted force constants, the lowest optical mode at Γ is 147 cm⁻¹, moving the atoms mostly along a, with 78% of its kinetic energy on Fe and 21% on O (21% on O2); and the lowest mode of the waves that double the cell, at the zone-boundary point q = (1, 0, 0) ≡ (0, 1, 0), is 38 cm⁻¹, moving the atoms mostly along a, with 63% of its kinetic energy on Fe and 36% on O (19% on O1 and 17% on O2). Under 40 cm⁻¹ the fit can be off by tens of cm⁻¹, and can hide a weak instability. A mode can be low because its atoms are heavy, so these shares needn't show which atom is held most loosely.", "At 600 K its phonons are strongly damped. Heat then also shifts their frequencies, which is left out, and can change the value by a third or more.", "A separate calculation of its harmonic spectrum, by frozen waves, found no imaginary mode at its own wavevectors.", "The remaining notes are on the crystal's structure and ground state.", "An atom of Fe has a shortest bond of 1.98 Å, against 1.81 in the starting structure. So it may have ended in a higher spin state than the real crystal's, and then the structure, moments and gap aren't the real one's.", "The crystal lies 31 meV per atom above another structure of this formula, a measured one (COD 2211652) in space group Pnma."]}, "run_times": {"this_property": ["Drawing of randomly displaced supercells: 3 s on 4 vCPUs (Intel Xeon).", "r²SCAN+U+rVV10 single point, 90 runs (spin-polarised): from 9 s (64 atoms, 4 k-points) to 45 s (80 atoms, 2×2×2 k-mesh) on 16 vCPUs, summing to 30 min.", "PBEsol+U single point (16 atoms, 81 k-points, spin-polarised): 7 s on 4 vCPUs (AMD EPYC).", "PBEsol+U relaxation, 2 runs (16 atoms, spin-polarised): 11 s (270 k-points, 2 steps) and 36 s (81 k-points, 8 steps) on 16 vCPUs.", "PBEsol+U single point with band energies, 2 runs (16 atoms, 270 k-points, spin-polarised): 14 s (bands at 10 k-points) and 25 s (bands at 141 k-points) on 16 vCPUs (Intel Xeon).", "PBEsol+U DFPT permittivity and Born charges with their ground state (16 atoms, 108 k-points, further k-points of its own for the field's response, spin-polarised): 24 s on 16 vCPUs (Intel Xeon).", "phono3py and FourPhonon, phonon Boltzmann transport with three-phonon scattering and randomly sampled four-phonon processes, after a fit of force constants to given forces (8 atoms, 1,170 three-phonon q-points): 3.9 min on 16 vCPUs (AMD EPYC).", "Together these used 9.5 vCPU-hours."]}}